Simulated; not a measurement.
{"formula": "LaIn3S6", "space_group": "P2_1/m", "property": "lattice thermal conductivity", "of": {"temperature_K": 600}, "method": {"name": "the phonons' Boltzmann equation with three-phonon, four-phonon and isotope scattering, and wave-like tunnelling between branches, on forces from r²SCAN", "program": "The DFT code, phono3py 4.13 and FourPhonon 1.3, with our own scripts for the force constants", "known_error": "In our tests near 300 K, some in PBEsol, crystals that were too anharmonic for this method or had imaginary modes came out at 0.3 to 4 times the measured value."}, "notes": ["The crystal is taken as perfectly ordered, and any mixing of its elements on one kind of site, as in a solid solution, would usually lower the conductivity, and greatly if their masses differ widely.", "An element's sites are numbered in the order in which the structure lists them.", "Wavevectors q are in the reciprocal axes of the conventional cell.", "The remaining notes are on the crystal's structure and ground state.", "The gap in r²SCAN is typically 20 to 30% too narrow, by our tests."], "caution": "Some of these results are doubtful; see the notes after them.", "structure": {"cell": {"a": 11.044, "b": 3.921, "c": 11.359, "beta": 113.07}, "sites": [["La", "2e", 0.2094, 0.25, 0.0591], ["In", "2e", 0.3331, 0.25, 0.4487], ["In", "2e", 0.6015, 0.25, 0.1705], ["In", "2e", 0.9814, 0.25, 0.7028], ["S", "2e", 0.1028, 0.25, 0.4513], ["S", "2e", 0.2389, 0.25, 0.7923], ["S", "2e", 0.5585, 0.25, 0.3928], ["S", "2e", 0.5801, 0.25, 0.9246], ["S", "2e", 0.7555, 0.25, 0.7307], ["S", "2e", 0.9634, 0.25, 0.1074]], "relaxed_in": "r²SCAN", "starting_structure": "a calculated one from the Alexandria database"}, "values": {"conductivity_W_per_m_K": null}, "ground_state": {"method": "r²SCAN", "program": "dft", "energy_above_hull_meV_per_atom": 31, "magnetic_order": "none"}, "notes_on_the_results": {"notes": ["The conductivity isn't settled, since at 600 K the calculated widths of its phonons are on average 9.3% of their frequencies, and we trust this perturbation theory only up to 8%. The fitted force constants give no imaginary phonon.", "The solution itself came to 0.78 W/(m K), as a mean over directions. That and the figures below may be far off, and count as no values. In our tests, crystals that were too anharmonic mostly came out at 0.4 to 0.9 times their measured conductivities, but CuI at 4 times. The force constants were fitted to the forces in 70 randomly displaced supercells, with Born charges found by perturbation theory with r²SCAN.", "By direction, the solution came to 0.74 W/(m K) along a, 1.01 along b and 0.54 along c, and its principal values are 0.54, 0.79 and 1.01. The lowest lies 3° from c.", "The heat capacity is 1.80 MJ/(m³ K). In displacements as large as classical thermal motion's, the cubic forces are 27% of the harmonic ones. The strongest bonds set that figure, which says little of a loosely held atom. Over all the modes, most of which carry little heat, the phonons' widths are on average 9.3% of their frequencies. Four-phonon collisions make 17% of the scattering of those that carry the heat.", "Half of the heat is carried by phonons below 37 cm⁻¹, and nine tenths below 129, in a spectrum that reaches 335. Half is carried by free paths of over 7.6 nm, in modes that hold 0.52% of the heat capacity. Half is carried by phonons that are faster than 2.0 km/s, and half by those that live longer than 3.4 ps. These medians follow whichever modes still carry the heat, so more scattering can raise them.", "By frequency, in steps of 20 cm⁻¹ from zero, the shares of the heat are 14, 40, 15, 8, 9, 3, 3, 2, 1 and 1%, with 4% above 200. By branch, counted from the lowest at each wavevector, the first 6 carry 15, 24, 24, 2, 2 and 2%, and the other 54 together 31%.", "These are the 8 modes with the largest shares of the heat on this mesh of 325 wavevectors, each with its number of equivalent wavevectors, its frequency, speed and lifetime, and their joint share: branch 3 at q = (0, 1/13, 0), ×2, 33 cm⁻¹, 4.9 km/s, 10 ps, 6.1%; branch 3 at q = (1/5, 0, 0), ×2, 32 cm⁻¹, 4.7 km/s, 8.7 ps, 4.3%; branch 3 at q = (0, 0, 1/5), ×2, 27 cm⁻¹, 4.0 km/s, 9.3 ps, 3.2%; branch 2 at q = (1/5, 1/13, 0), ×4, 24 cm⁻¹, 2.5 km/s, 11 ps, 2.7%; branch 3 at q = (0, 1/13, 1/5), ×4, 39 cm⁻¹, 4.1 km/s, 3.9 ps, 2.6%; branch 2 at q = (0, 1/13, 0), ×2, 18 cm⁻¹, 2.7 km/s, 14 ps, 2.5%; branch 3 at q = (1/5, 1/13, −1/5), ×4, 44 cm⁻¹, 3.9 km/s, 3.5 ps, 2.1%; branch 3 at q = (1/5, 1/13, 0), ×4, 45 cm⁻¹, 4.2 km/s, 2.9 ps, 2.0%. The modes nearest Γ also stand for the longer waves that the mesh misses, so their shares, and those of the lowest frequencies, depend on the mesh. The four-phonon rates are sampled at random, so the lifetime and share of a mode that is scattered mostly that way can be far off.", "It would be 13% higher without four-phonon scattering, the same with one isotope of each element, and the same by relaxation times, which treat every collision as resisting the flow. Tunnelling between modes gives 43% of it, or 0.34 W/(m K), which is left out of the shares of the heat above. Our own correction for the longest sound waves, which phono3py's mesh samples poorly, gives 10% of the conductivity. In grains of 100 nm, whose walls scatter every phonon, it is 0.72 W/(m K), or 92% as much. That includes 0.34 W/(m K) of tunnelling, which was calculated again with the walls' scattering added to the modes' widths. Of the heat in those grains, tunnelling aside, half is carried below 42 cm⁻¹ and nine tenths below 139, and the lowest three branches carry 58%. With tunnelling, the conductivity within such a grain is 0.69 W/(m K) along a, 0.93 along b and 0.50 along c. Tunnelling isn't calculated again for the mean values without four-phonon scattering and with one isotope of each element, but is held at 0.34 W/(m K).", "By the fitted force constants, the lowest optical mode at Γ is 46 cm⁻¹, moving the atoms mostly along b, with 69% of its kinetic energy on In (40% on In3 and 23% on In2), 20% on S and 10% on La; and the lowest mode of the waves that double the cell, at q = (0, 0, 1/2), is 27 cm⁻¹, moving the atoms mostly along b, with 39% of its kinetic energy on In (32% on In2), 33% on La and 28% on S. Under 40 cm⁻¹ the fit can be off by tens of cm⁻¹, and can hide a weak instability. A mode can be low because its atoms are heavy, so these shares needn't show which atom is held most loosely.", "At 600 K its phonons are strongly damped. Heat then also shifts their frequencies, which is left out, and can change the value by a third or more.", "A separate calculation of its harmonic spectrum, by frozen waves, found no imaginary mode at its own wavevectors."]}, "run_times": {"this_property": ["Drawing of randomly displaced supercells: 2 s on 4 vCPUs (AMD EPYC).", "r²SCAN single point, 74 runs: from 10 s (60 atoms, 5 k-points) to 41 s (100 atoms, 2×2×2 k-mesh) on 16 vCPUs (AMD EPYC), summing to 27 min.", "r²SCAN DFPT permittivity and Born charges with their ground state (20 atoms, 40 k-points, 120-point k-mesh for the density and further k-points of its own for the field's response): 2.3 min on 16 vCPUs (AMD EPYC).", "phono3py and FourPhonon, phonon Boltzmann transport with three-phonon scattering and randomly sampled four-phonon processes, after a fit of force constants to given forces (20 atoms, 325 three-phonon q-points): 6.1 min on 16 vCPUs (AMD EPYC).", "Together these used 9.3 vCPU-hours."]}}